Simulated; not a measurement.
{"material": "amorphous Sr₀.₈Ti₀.₂O₁.₂ on GaN", "family": "amorphous insulators on GaN and silicon carbide", "design": {"channel": "GaN", "host": "Sr", "guest": "Ti", "share": 0.2, "nitrogen": 0}, "what": "one periodic stack of amorphous Sr₀.₈Ti₀.₂O₁.₂ and GaN(0001), with two interfaces", "formula": "Ga120Sr40Ti10H18N120O69", "method": "Quenched from the melt with the learned potential PET-MAD, and partly relaxed in r²SCAN with the channel's inner planes held. The barriers use this stack's line-up, HSE06 edges for the channel, and dielectric-dependent PBE0 edges for the vibrating glass. The channel is two mirrored halves, whose backs are capped with hydrogen and face each other across a gap.", "check_against_measurements": {"summary": "Barriers for holes were compared with 18 photoemission values from three groups, mostly of simple oxides on GaN. A change of insulator within one group's values was 0.63 eV off, against 1.03 eV for predicting no change, but among the metal oxides alone it was hardly better than predicting no change. Barriers for electrons failed the same check (1.6 eV off, no better than no change), and oxynitrides, the interface's own dipole and the other properties are unchecked.", "properties": {"barrier for holes": {"bar": "missed, with an error in a change of 0.63 eV, where 0.5 was allowed and predicting no change gives 1.03", "least_change_taken_as_resolved": "0.65 eV"}}, "failed": {"barrier for electrons": "an error in a change of 1.63 eV, against a bar of 0.50 and 1.60 for predicting no change"}}, "known_limit": "Against 12 measured cases on GaN and SiC, ten of this method's conduction edges were within about 0.8 eV, as often high as low. MgO's was about 3 eV too low, and that of an oxide of Al and Ti 1.5 eV too high. So a change in the barrier for electrons between insulators was no better than predicting none.", "caveats": ["By our own rule, a cell is partly crystallised if its cations' strongest Bragg peak is over half a perfect crystal's. Glassy ones have 0.15 to 0.4 of it, and some lie between.", "The hybrid's gaps of these glasses can miss those of real films by about 2 eV either way. Silica's is 9.9 eV against a measured 8.9 (Afanas'ev and Stesmans, 2000), and MgO's barriers on GaN are 2.3 eV for holes and 0.1 for electrons, against a measured 1.2 and 2.8 (Supardan and colleagues, 2019)."], "quench_ps": 13.8, "partly_crystallised": false, "strongest_bragg_peak_of_the_cations": 0.225, "barriers_ev": {"electrons": 1.335, "holes": 0.543}, "r2scan_gap_at_one_k_point_ev": 2.125, "largest_force_left_ev_angstrom": 0.488, "structure_from_learned_potential": {"lattice_angstrom": [[9.567, 5.524, 0.0], [-9.567, 5.524, 0.0], [0.0, 0.0, 51.99]], "sites_fractional": [["Ga", 0.0074, 0.505, 0.5411], ["Ga", 0.1631, 0.837, 0.5379], ["Ga", 0.0014, 0.9999, 0.5426], ["Ga", 0.1784, 0.3344, 0.5342], ["Ga", 0.3326, 0.6718, 0.5413], ["Ga", 0.344, 0.1894, 0.5395], ["Ga", 0.4877, 0.4864, 0.5376], ["Ga", 0.6743, 0.8362, 0.543], ["Ga", 0.5076, 0.0238, 0.5392], ["Ga", 0.6571, 0.3153, 0.5364], ["Ga", 0.8132, 0.6422, 0.5416], ["Ga", 0.8442, 0.1687, 0.541], ["N", 0.1692, 0.672, 0.527], ["N", 0.3317, 0.0092, 0.5281], ["N", 0.1671, 0.163, 0.5264], ["N", 0.3352, 0.5098, 0.5262], ["N", 0.5029, 0.8433, 0.531], ["N", 0.5081, 0.3372, 0.5238], ["N", 0.6569, 0.6606, 0.5285], ["N", 0.8378, 0.0003, 0.5281], ["N", 0.6814, 0.1647, 0.5249], ["N", 0.832, 0.4875, 0.5279], ["N", 0.9865, 0.8227, 0.5291], ["N", 0.0107, 0.3388, 0.5279], ["Ga", 0.167, 0.6668, 0.4898], ["Ga", 0.3333, 0.0012, 0.4899], ["Ga", 0.1658, 0.1639, 0.489], ["Ga", 0.3344, 0.5027, 0.4886], ["Ga", 0.5014, 0.835, 0.4913], ["Ga", 0.5008, 0.3336, 0.4877], ["Ga", 0.6662, 0.6668, 0.4905], ["Ga", 0.8339, 0.0001, 0.4907], ["Ga", 0.6689, 0.166, 0.4885], ["Ga", 0.8337, 0.4991, 0.4901], ["Ga", 0.9969, 0.8319, 0.4908], ["Ga", 0.9995, 0.3338, 0.4898], ["N", 0.0, 0.5, 0.4774], ["N", 0.1667, 0.8333, 0.4774], ["N", 0.0, 0.0, 0.4774], ["N", 0.1667, 0.3333, 0.4774], ["N", 0.3333, 0.6667, 0.4774], ["N", 0.3333, 0.1667, 0.4774], ["N", 0.5, 0.5, 0.4774], ["N", 0.6667, 0.8333, 0.4774], ["N", 0.5, 0.0, 0.4774], ["N", 0.6667, 0.3333, 0.4774], ["N", 0.8333, 0.6667, 0.4774], ["N", 0.8333, 0.1667, 0.4774], ["Ga", 0.0, 0.5, 0.4398], ["Ga", 0.1667, 0.8333, 0.4398], ["Ga", 0.0, 0.0, 0.4398], ["Ga", 0.1667, 0.3333, 0.4398], ["Ga", 0.3333, 0.6667, 0.4398], ["Ga", 0.3333, 0.1667, 0.4398], ["Ga", 0.5, 0.5, 0.4398], ["Ga", 0.6667, 0.8333, 0.4398], ["Ga", 0.5, 0.0, 0.4398], ["Ga", 0.6667, 0.3333, 0.4398], ["Ga", 0.8333, 0.6667, 0.4398], ["Ga", 0.8333, 0.1667, 0.4398], ["N", 0.1667, 0.6667, 0.4274], ["N", 0.3333, 1.0, 0.4274], ["N", 0.1667, 0.1667, 0.4274], ["N", 0.3333, 0.5, 0.4274], ["N", 0.5, 0.8333, 0.4274], ["N", 0.5, 0.3333, 0.4274], ["N", 0.6667, 0.6667, 0.4274], ["N", 0.8333, 1.0, 0.4274], ["N", 0.6667, 0.1667, 0.4274], ["N", 0.8333, 0.5, 0.4274], ["N", 0.0, 0.8333, 0.4274], ["N", 1.0, 0.3333, 0.4274], ["Ga", 0.1667, 0.6667, 0.3898], ["Ga", 0.3333, 1.0, 0.3898], ["Ga", 0.1667, 0.1667, 0.3898], ["Ga", 0.3333, 0.5, 0.3898], ["Ga", 0.5, 0.8333, 0.3898], ["Ga", 0.5, 0.3333, 0.3898], ["Ga", 0.6667, 0.6667, 0.3898], ["Ga", 0.8333, 1.0, 0.3898], ["Ga", 0.6667, 0.1667, 0.3898], ["Ga", 0.8333, 0.5, 0.3898], ["Ga", 0.0, 0.8333, 0.3898], ["Ga", 1.0, 0.3333, 0.3898], ["N", 0.0, 0.5, 0.3775], ["N", 0.1667, 0.8333, 0.3775], ["N", 0.0, 0.0, 0.3775], ["N", 0.1667, 0.3333, 0.3775], ["N", 0.3333, 0.6667, 0.3775], ["N", 0.3333, 0.1667, 0.3775], ["N", 0.5, 0.5, 0.3775], ["N", 0.6667, 0.8333, 0.3775], ["N", 0.5, 0.0, 0.3775], ["N", 0.6667, 0.3333, 0.3775], ["N", 0.8333, 0.6667, 0.3775], ["N", 0.8333, 0.1667, 0.3775], ["Ga", 0.0, 0.5, 0.3398], ["Ga", 0.1667, 0.8333, 0.3398], ["Ga", 0.0, 0.0, 0.3398], ["Ga", 0.1667, 0.3333, 0.3398], ["Ga", 0.3333, 0.6667, 0.3398], ["Ga", 0.3333, 0.1667, 0.3398], ["Ga", 0.5, 0.5, 0.3398], ["Ga", 0.6667, 0.8333, 0.3398], ["Ga", 0.5, 0.0, 0.3398], ["Ga", 0.6667, 0.3333, 0.3398], ["Ga", 0.8333, 0.6667, 0.3398], ["Ga", 0.8333, 0.1667, 0.3398], ["N", 0.1667, 0.6667, 0.3275], ["N", 0.3333, 1.0, 0.3275], ["N", 0.1667, 0.1667, 0.3275], ["N", 0.3333, 0.5, 0.3275], ["N", 0.5, 0.8333, 0.3275], ["N", 0.5, 0.3333, 0.3275], ["N", 0.6667, 0.6667, 0.3275], ["N", 0.8333, 1.0, 0.3275], ["N", 0.6667, 0.1667, 0.3275], ["N", 0.8333, 0.5, 0.3275], ["N", 0.0, 0.8333, 0.3275], ["N", 1.0, 0.3333, 0.3275], ["H", 0.3333, 1.0, 0.3079], ["H", 0.1667, 0.1667, 0.3079], ["H", 0.3333, 0.5, 0.3079], ["H", 0.5, 0.8333, 0.3079], ["H", 0.6667, 0.6667, 0.3079], ["H", 0.6667, 0.1667, 0.3079], ["H", 0.8333, 0.5, 0.3079], ["H", 0.0, 0.8333, 0.3079], ["H", 1.0, 0.3333, 0.3079], ["Ga", 0.9954, 0.493, 0.9993], ["Ga", 0.1637, 0.8279, 0.0062], ["Ga", 0.0016, 0.9986, 0.9984], ["Ga", 0.1752, 0.3376, 0.9965], ["Ga", 0.3368, 0.672, 0.9983], ["Ga", 0.3302, 0.1641, 0.0003], ["Ga", 0.5182, 0.501, 0.0046], ["Ga", 0.6615, 0.8299, 0.9978], ["Ga", 0.5039, 0.0097, 0.9977], ["Ga", 0.6704, 0.3492, 0.002], ["Ga", 0.8181, 0.651, 0.0029], ["Ga", 0.8389, 0.1672, 0.9975], ["N", 0.1647, 0.6609, 0.0124], ["N", 0.3314, 0.9972, 0.0122], ["N", 0.166, 0.1673, 0.0117], ["N", 0.3448, 0.5047, 0.0107], ["N", 0.5018, 0.8419, 0.0112], ["N", 0.4955, 0.3249, 0.0145], ["N", 0.6693, 0.6761, 0.015], ["N", 0.832, 0.9969, 0.0107], ["N", 0.6731, 0.1766, 0.0103], ["N", 0.8395, 0.5006, 0.0152], ["N", 0.9929, 0.8247, 0.0116], ["N", 0.0064, 0.3317, 0.0111], ["Ga", 0.1663, 0.6637, 0.0503], ["Ga", 0.3354, 0.0013, 0.0503], ["Ga", 0.1663, 0.1676, 0.0492], ["Ga", 0.3334, 0.5001, 0.0491], ["Ga", 0.5007, 0.8346, 0.0489], ["Ga", 0.4993, 0.3316, 0.0514], ["Ga", 0.6672, 0.6692, 0.0515], ["Ga", 0.8326, 0.9993, 0.0487], ["Ga", 0.6685, 0.1678, 0.0489], ["Ga", 0.8347, 0.4998, 0.0515], ["Ga", 0.9978, 0.833, 0.0503], ["Ga", 0.0008, 0.3322, 0.0489], ["N", 0.0, 0.5, 0.0623], ["N", 0.1667, 0.8333, 0.0623], ["N", 0.0, 0.0, 0.0623], ["N", 0.1667, 0.3333, 0.0623], ["N", 0.3333, 0.6667, 0.0623], ["N", 0.3333, 0.1667, 0.0623], ["N", 0.5, 0.5, 0.0623], ["N", 0.6667, 0.8333, 0.0623], ["N", 0.5, 0.0, 0.0623], ["N", 0.6667, 0.3333, 0.0623], ["N", 0.8333, 0.6667, 0.0623], ["N", 0.8333, 0.1667, 0.0623], ["Ga", 0.0, 0.5, 0.0999], ["Ga", 0.1667, 0.8333, 0.0999], ["Ga", 0.0, 0.0, 0.0999], ["Ga", 0.1667, 0.3333, 0.0999], ["Ga", 0.3333, 0.6667, 0.0999], ["Ga", 0.3333, 0.1667, 0.0999], ["Ga", 0.5, 0.5, 0.0999], ["Ga", 0.6667, 0.8333, 0.0999], ["Ga", 0.5, 0.0, 0.0999], ["Ga", 0.6667, 0.3333, 0.0999], ["Ga", 0.8333, 0.6667, 0.0999], ["Ga", 0.8333, 0.1667, 0.0999], ["N", 0.1667, 0.6667, 0.1122], ["N", 0.3333, 1.0, 0.1122], ["N", 0.1667, 0.1667, 0.1122], ["N", 0.3333, 0.5, 0.1122], ["N", 0.5, 0.8333, 0.1122], ["N", 0.5, 0.3333, 0.1122], ["N", 0.6667, 0.6667, 0.1122], ["N", 0.8333, 1.0, 0.1122], ["N", 0.6667, 0.1667, 0.1122], ["N", 0.8333, 0.5, 0.1122], ["N", 0.0, 0.8333, 0.1122], ["N", 1.0, 0.3333, 0.1122], ["Ga", 0.1667, 0.6667, 0.1499], ["Ga", 0.3333, 1.0, 0.1499], ["Ga", 0.1667, 0.1667, 0.1499], ["Ga", 0.3333, 0.5, 0.1499], ["Ga", 0.5, 0.8333, 0.1499], ["Ga", 0.5, 0.3333, 0.1499], ["Ga", 0.6667, 0.6667, 0.1499], ["Ga", 0.8333, 1.0, 0.1499], ["Ga", 0.6667, 0.1667, 0.1499], ["Ga", 0.8333, 0.5, 0.1499], ["Ga", 0.0, 0.8333, 0.1499], ["Ga", 1.0, 0.3333, 0.1499], ["N", 0.0, 0.5, 0.1622], ["N", 0.1667, 0.8333, 0.1622], ["N", 0.0, 0.0, 0.1622], ["N", 0.1667, 0.3333, 0.1622], ["N", 0.3333, 0.6667, 0.1622], ["N", 0.3333, 0.1667, 0.1622], ["N", 0.5, 0.5, 0.1622], ["N", 0.6667, 0.8333, 0.1622], ["N", 0.5, 0.0, 0.1622], ["N", 0.6667, 0.3333, 0.1622], ["N", 0.8333, 0.6667, 0.1622], ["N", 0.8333, 0.1667, 0.1622], ["Ga", 0.0, 0.5, 0.1998], ["Ga", 0.1667, 0.8333, 0.1998], ["Ga", 0.0, 0.0, 0.1998], ["Ga", 0.1667, 0.3333, 0.1998], ["Ga", 0.3333, 0.6667, 0.1998], ["Ga", 0.3333, 0.1667, 0.1998], ["Ga", 0.5, 0.5, 0.1998], ["Ga", 0.6667, 0.8333, 0.1998], ["Ga", 0.5, 0.0, 0.1998], ["Ga", 0.6667, 0.3333, 0.1998], ["Ga", 0.8333, 0.6667, 0.1998], ["Ga", 0.8333, 0.1667, 0.1998], ["N", 0.1667, 0.6667, 0.2121], ["N", 0.3333, 1.0, 0.2121], ["N", 0.1667, 0.1667, 0.2121], ["N", 0.3333, 0.5, 0.2121], ["N", 0.5, 0.8333, 0.2121], ["N", 0.5, 0.3333, 0.2121], ["N", 0.6667, 0.6667, 0.2121], ["N", 0.8333, 1.0, 0.2121], ["N", 0.6667, 0.1667, 0.2121], ["N", 0.8333, 0.5, 0.2121], ["N", 0.0, 0.8333, 0.2121], ["N", 1.0, 0.3333, 0.2121], ["H", 0.3333, 1.0, 0.2318], ["H", 0.1667, 0.1667, 0.2318], ["H", 0.3333, 0.5, 0.2318], ["H", 0.5, 0.8333, 0.2318], ["H", 0.6667, 0.6667, 0.2318], ["H", 0.6667, 0.1667, 0.2318], ["H", 0.8333, 0.5, 0.2318], ["H", 0.0, 0.8333, 0.2318], ["H", 1.0, 0.3333, 0.2318], ["O", 0.1793, 0.0111, 0.8278], ["Sr", 0.7807, 0.3499, 0.5929], ["Sr", 0.0575, 0.3716, 0.7423], ["Sr", 0.1041, 0.4945, 0.8093], ["Sr", 0.3736, 0.088, 0.6008], ["O", 0.028, 0.5281, 0.5763], ["O", 0.2496, 0.0558, 0.7722], ["O", 0.3838, 0.6253, 0.9129], ["Ti", 0.7772, 0.4446, 0.7728], ["O", 0.1347, 0.5681, 0.6758], ["O", 0.865, 0.2015, 0.5755], ["Sr", 0.5155, 0.7791, 0.6058], ["O", 0.6705, 0.8948, 0.7883], ["O", 0.6807, 0.2552, 0.7681], ["Sr", 0.4986, 0.3145, 0.6646], ["Sr", 0.1209, 0.8516, 0.8969], ["Sr", 0.7647, 0.2108, 0.816], ["O", 0.1214, 0.7931, 0.6987], ["O", 0.365, 0.9481, 0.7324], ["Sr", 0.0071, 0.0631, 0.7766], ["O", 0.6386, 0.9975, 0.7243], ["O", 0.0249, 0.9846, 0.9644], ["O", 0.3551, 0.1762, 0.9656], ["O", 0.9513, 0.2936, 0.9109], ["O", 0.6647, 0.9361, 0.6407], ["Sr", 0.8622, 0.6679, 0.7092], ["O", 0.0794, 0.0874, 0.6822], ["O", 0.6315, 0.7763, 0.9636], ["O", 0.8706, 0.4858, 0.8035], ["O", 0.9181, 0.853, 0.7453], ["O", 0.1175, 0.7261, 0.8582], ["Sr", 0.127, 0.7819, 0.7565], ["O", 0.5798, 0.2927, 0.6219], ["Sr", 0.9266, 0.5123, 0.6526], ["O", 0.0139, 0.0016, 0.9018], ["O", 0.4661, 0.321, 0.7185], ["O", 0.2749, 0.0716, 0.6443], ["O", 0.8802, 0.5192, 0.7436], ["Ti", 0.4755, 0.1725, 0.9411], ["Ti", 0.4835, 0.9647, 0.7072], ["Sr", 0.5537, 0.2721, 0.8848], ["O", 0.6379, 0.6576, 0.7092], ["Sr", 0.7132, 0.297, 0.7158], ["Sr", 0.1777, 0.1648, 0.9365], ["Sr", 0.8838, 0.0378, 0.712], ["O", 0.0743, 0.6835, 0.6201], ["Ti", 0.8005, 0.1877, 0.9312], ["O", 0.648, 0.499, 0.7771], ["O", 0.1839, 0.62, 0.7332], ["Sr", 0.4811, 0.8527, 0.9357], ["O", 0.8436, 0.1399, 0.9623], ["O", 0.542, 0.1798, 0.5642], ["Sr", 0.0004, 0.7557, 0.8234], ["Sr", 0.4482, 0.5291, 0.947], ["O", 0.3639, 0.3431, 0.564], ["O", 0.7411, 0.4541, 0.6816], ["O", 0.0316, 0.0214, 0.5768], ["Sr", 0.097, 0.365, 0.5981], ["O", 0.9969, 0.6213, 0.9129], ["O", 0.3707, 0.0571, 0.9153], ["O", 0.9965, 0.2811, 0.7868], ["Ti", 0.4703, 0.4907, 0.7139], ["Sr", 0.1177, 0.3383, 0.6724], ["Sr", 0.2351, 0.2522, 0.8444], ["Sr", 0.72, 0.1547, 0.656], ["Sr", 0.408, 0.324, 0.7643], ["O", 0.5114, 0.0476, 0.963], ["O", 0.8023, 0.0239, 0.8365], ["O", 0.9115, 0.3232, 0.6291], ["O", 0.7033, 0.8359, 0.5774], ["O", 0.6693, 0.5056, 0.9787], ["O", 0.5085, 0.3477, 0.9277], ["Ti", 0.6871, 0.8519, 0.8222], ["Sr", 0.9836, 0.485, 0.8749], ["O", 0.3054, 0.6442, 0.577], ["O", 0.3711, 0.4637, 0.6849], ["O", 0.3893, 0.2709, 0.8096], ["O", 0.166, 0.8403, 0.5738], ["O", 0.746, 0.3447, 0.8542], ["Ti", 0.1038, 0.0617, 0.6482], ["Sr", 0.9403, 0.7905, 0.5955], ["O", 0.9428, 0.4687, 0.966], ["O", 0.763, 0.5724, 0.5749], ["O", 0.7238, 0.0214, 0.9142], ["O", 0.3937, 0.8005, 0.6878], ["Sr", 0.5444, 0.4659, 0.5992], ["O", 0.3201, 0.68, 0.9643], ["Sr", 0.6709, 0.7161, 0.7593], ["O", 0.2057, 0.3602, 0.9617], ["Sr", 0.2516, 0.8467, 0.6522], ["O", 0.4669, 0.05, 0.8107], ["O", 0.4581, 0.3942, 0.862], ["O", 0.7609, 0.7353, 0.8218], ["Sr", 0.6325, 0.4644, 0.8271], ["O", 0.5172, 0.7664, 0.8386], ["Sr", 0.2216, 0.0748, 0.7178], ["Sr", 0.5518, 0.7134, 0.667], ["Ti", 0.1895, 0.7156, 0.5925], ["O", 0.8979, 0.2522, 0.6978], ["Ti", 0.3217, 0.0846, 0.8048], ["Sr", 0.8606, 0.0341, 0.6073], ["O", 0.4129, 0.5192, 0.7445], ["O", 0.6763, 0.2512, 0.9281], ["O", 0.1862, 0.7422, 0.7983], ["O", 0.0967, 0.18, 0.7377], ["Sr", 0.401, 0.5745, 0.8704], ["Sr", 0.7923, 0.4987, 0.9388], ["Sr", 0.8351, 0.9101, 0.9382], ["Ti", 0.2073, 0.6887, 0.7019], ["Sr", 0.3369, 0.8307, 0.8345], ["O", 0.9621, 0.9037, 0.6356], ["Sr", 0.1331, 0.5184, 0.9371], ["Sr", 0.5365, 0.9963, 0.7682], ["O", 0.4957, 0.5854, 0.629], ["Sr", 0.8948, 0.0967, 0.8794], ["O", 0.1599, 0.4244, 0.8507], ["O", 0.3455, 0.8559, 0.6104], ["O", 0.5213, 0.1098, 0.6861], ["O", 0.1033, 0.2066, 0.6317]]}, "structure_after_r2scan": {"lattice_angstrom": [[9.567, 5.524, 0.0], [-9.567, 5.524, 0.0], [0.0, 0.0, 51.99]], "sites_fractional": [["Ga", 0.0074, 0.5045, 0.5401], ["Ga", 0.1642, 0.8364, 0.5383], ["Ga", 0.0002, 0.9991, 0.5423], ["Ga", 0.1733, 0.3334, 0.5328], ["Ga", 0.3321, 0.6699, 0.5413], ["Ga", 0.3435, 0.1891, 0.5405], ["Ga", 0.4877, 0.484, 0.5387], ["Ga", 0.6727, 0.8345, 0.5433], ["Ga", 0.5069, 0.0221, 0.5394], ["Ga", 0.6562, 0.314, 0.5369], ["Ga", 0.8127, 0.6414, 0.5417], ["Ga", 0.8415, 0.166, 0.5404], ["N", 0.1701, 0.6721, 0.5268], ["N", 0.3319, 0.0094, 0.5284], ["N", 0.1678, 0.1638, 0.5267], ["N", 0.3349, 0.507, 0.5265], ["N", 0.502, 0.842, 0.5309], ["N", 0.5071, 0.3349, 0.5241], ["N", 0.6559, 0.659, 0.5287], ["N", 0.8361, 0.998, 0.5278], ["N", 0.679, 0.1636, 0.5248], ["N", 0.8308, 0.4868, 0.5279], ["N", 0.9874, 0.8219, 0.5292], ["N", 0.0068, 0.3369, 0.5271], ["Ga", 0.1674, 0.6672, 0.4898], ["Ga", 0.3333, 0.0015, 0.4902], ["Ga", 0.1662, 0.1636, 0.4891], ["Ga", 0.3353, 0.5031, 0.4888], ["Ga", 0.5014, 0.8352, 0.4915], ["Ga", 0.5007, 0.3335, 0.488], ["Ga", 0.6658, 0.6664, 0.4908], ["Ga", 0.8335, 0.9995, 0.4907], ["Ga", 0.6685, 0.166, 0.4885], ["Ga", 0.8331, 0.4988, 0.4902], ["Ga", 0.9969, 0.8314, 0.491], ["Ga", 0.9986, 0.3335, 0.4894], ["N", 0.0, 0.5, 0.4774], ["N", 0.1667, 0.8333, 0.4774], ["N", 0.0, 0.0, 0.4774], ["N", 0.1667, 0.3333, 0.4774], ["N", 0.3333, 0.6667, 0.4774], ["N", 0.3333, 0.1667, 0.4774], ["N", 0.5, 0.5, 0.4774], ["N", 0.6667, 0.8333, 0.4774], ["N", 0.5, 0.0, 0.4774], ["N", 0.6667, 0.3333, 0.4774], ["N", 0.8333, 0.6667, 0.4774], ["N", 0.8333, 0.1667, 0.4774], ["Ga", 0.0, 0.5, 0.4398], ["Ga", 0.1667, 0.8333, 0.4398], ["Ga", 0.0, 0.0, 0.4398], ["Ga", 0.1667, 0.3333, 0.4398], ["Ga", 0.3333, 0.6667, 0.4398], ["Ga", 0.3333, 0.1667, 0.4398], ["Ga", 0.5, 0.5, 0.4398], ["Ga", 0.6667, 0.8333, 0.4398], ["Ga", 0.5, 0.0, 0.4398], ["Ga", 0.6667, 0.3333, 0.4398], ["Ga", 0.8333, 0.6667, 0.4398], ["Ga", 0.8333, 0.1667, 0.4398], ["N", 0.1667, 0.6667, 0.4274], ["N", 0.3333, 1.0, 0.4274], ["N", 0.1667, 0.1667, 0.4274], ["N", 0.3333, 0.5, 0.4274], ["N", 0.5, 0.8333, 0.4274], ["N", 0.5, 0.3333, 0.4274], ["N", 0.6667, 0.6667, 0.4274], ["N", 0.8333, 1.0, 0.4274], ["N", 0.6667, 0.1667, 0.4274], ["N", 0.8333, 0.5, 0.4274], ["N", 0.0, 0.8333, 0.4274], ["N", 1.0, 0.3333, 0.4274], ["Ga", 0.1667, 0.6667, 0.3898], ["Ga", 0.3333, 1.0, 0.3898], ["Ga", 0.1667, 0.1667, 0.3898], ["Ga", 0.3333, 0.5, 0.3898], ["Ga", 0.5, 0.8333, 0.3898], ["Ga", 0.5, 0.3333, 0.3898], ["Ga", 0.6667, 0.6667, 0.3898], ["Ga", 0.8333, 1.0, 0.3898], ["Ga", 0.6667, 0.1667, 0.3898], ["Ga", 0.8333, 0.5, 0.3898], ["Ga", 0.0, 0.8333, 0.3898], ["Ga", 1.0, 0.3333, 0.3898], ["N", 0.0, 0.5, 0.3775], ["N", 0.1667, 0.8333, 0.3775], ["N", 0.0, 0.0, 0.3775], ["N", 0.1667, 0.3333, 0.3775], ["N", 0.3333, 0.6667, 0.3775], ["N", 0.3333, 0.1667, 0.3775], ["N", 0.5, 0.5, 0.3775], ["N", 0.6667, 0.8333, 0.3775], ["N", 0.5, 0.0, 0.3775], ["N", 0.6667, 0.3333, 0.3775], ["N", 0.8333, 0.6667, 0.3775], ["N", 0.8333, 0.1667, 0.3775], ["Ga", 0.0, 0.5, 0.3398], ["Ga", 0.1667, 0.8333, 0.3398], ["Ga", 0.0, 0.0, 0.3398], ["Ga", 0.1667, 0.3333, 0.3398], ["Ga", 0.3333, 0.6667, 0.3398], ["Ga", 0.3333, 0.1667, 0.3398], ["Ga", 0.5, 0.5, 0.3398], ["Ga", 0.6667, 0.8333, 0.3398], ["Ga", 0.5, 0.0, 0.3398], ["Ga", 0.6667, 0.3333, 0.3398], ["Ga", 0.8333, 0.6667, 0.3398], ["Ga", 0.8333, 0.1667, 0.3398], ["N", 0.1667, 0.6667, 0.3275], ["N", 0.3333, 1.0, 0.3275], ["N", 0.1667, 0.1667, 0.3275], ["N", 0.3333, 0.5, 0.3275], ["N", 0.5, 0.8333, 0.3275], ["N", 0.5, 0.3333, 0.3275], ["N", 0.6667, 0.6667, 0.3275], ["N", 0.8333, 1.0, 0.3275], ["N", 0.6667, 0.1667, 0.3275], ["N", 0.8333, 0.5, 0.3275], ["N", 0.0, 0.8333, 0.3275], ["N", 1.0, 0.3333, 0.3275], ["H", 0.3333, 1.0, 0.3079], ["H", 0.1667, 0.1667, 0.3079], ["H", 0.3333, 0.5, 0.3079], ["H", 0.5, 0.8333, 0.3079], ["H", 0.6667, 0.6667, 0.3079], ["H", 0.6667, 0.1667, 0.3079], ["H", 0.8333, 0.5, 0.3079], ["H", 0.0, 0.8333, 0.3079], ["H", 1.0, 0.3333, 0.3079], ["Ga", 0.9901, 0.4931, 0.9994], ["Ga", 0.1617, 0.8276, 0.0058], ["Ga", 0.9979, 0.9974, 0.9982], ["Ga", 0.1703, 0.3363, 0.9966], ["Ga", 0.3325, 0.671, 0.9984], ["Ga", 0.3267, 0.1631, 0.001], ["Ga", 0.5166, 0.5008, 0.0039], ["Ga", 0.6573, 0.8286, 0.9977], ["Ga", 0.4998, 0.0083, 0.9976], ["Ga", 0.6678, 0.3479, 0.002], ["Ga", 0.8154, 0.6511, 0.0027], ["Ga", 0.8346, 0.1664, 0.9973], ["N", 0.1609, 0.66, 0.0125], ["N", 0.329, 0.9965, 0.0125], ["N", 0.1621, 0.1663, 0.0119], ["N", 0.3423, 0.5037, 0.0104], ["N", 0.4981, 0.8408, 0.0112], ["N", 0.4933, 0.3248, 0.0145], ["N", 0.6668, 0.6758, 0.015], ["N", 0.8286, 0.9966, 0.0106], ["N", 0.6694, 0.175, 0.0104], ["N", 0.8346, 0.5003, 0.0154], ["N", 0.9911, 0.8245, 0.0115], ["N", 0.002, 0.3314, 0.0111], ["Ga", 0.1658, 0.6638, 0.0502], ["Ga", 0.335, 0.001, 0.0503], ["Ga", 0.1655, 0.1675, 0.0492], ["Ga", 0.3335, 0.5, 0.0488], ["Ga", 0.5004, 0.8346, 0.0488], ["Ga", 0.4992, 0.3318, 0.0512], ["Ga", 0.6669, 0.6692, 0.0514], ["Ga", 0.832, 0.9992, 0.0485], ["Ga", 0.6679, 0.1677, 0.0488], ["Ga", 0.8342, 0.4999, 0.0515], ["Ga", 0.9974, 0.8328, 0.0501], ["Ga", 0.0002, 0.3321, 0.0487], ["N", 0.0, 0.5, 0.0623], ["N", 0.1667, 0.8333, 0.0623], ["N", 0.0, 0.0, 0.0623], ["N", 0.1667, 0.3333, 0.0623], ["N", 0.3333, 0.6667, 0.0623], ["N", 0.3333, 0.1667, 0.0623], ["N", 0.5, 0.5, 0.0623], ["N", 0.6667, 0.8333, 0.0623], ["N", 0.5, 0.0, 0.0623], ["N", 0.6667, 0.3333, 0.0623], ["N", 0.8333, 0.6667, 0.0623], ["N", 0.8333, 0.1667, 0.0623], ["Ga", 0.0, 0.5, 0.0999], ["Ga", 0.1667, 0.8333, 0.0999], ["Ga", 0.0, 0.0, 0.0999], ["Ga", 0.1667, 0.3333, 0.0999], ["Ga", 0.3333, 0.6667, 0.0999], ["Ga", 0.3333, 0.1667, 0.0999], ["Ga", 0.5, 0.5, 0.0999], ["Ga", 0.6667, 0.8333, 0.0999], ["Ga", 0.5, 0.0, 0.0999], ["Ga", 0.6667, 0.3333, 0.0999], ["Ga", 0.8333, 0.6667, 0.0999], ["Ga", 0.8333, 0.1667, 0.0999], ["N", 0.1667, 0.6667, 0.1122], ["N", 0.3333, 1.0, 0.1122], ["N", 0.1667, 0.1667, 0.1122], ["N", 0.3333, 0.5, 0.1122], ["N", 0.5, 0.8333, 0.1122], ["N", 0.5, 0.3333, 0.1122], ["N", 0.6667, 0.6667, 0.1122], ["N", 0.8333, 1.0, 0.1122], ["N", 0.6667, 0.1667, 0.1122], ["N", 0.8333, 0.5, 0.1122], ["N", 0.0, 0.8333, 0.1122], ["N", 1.0, 0.3333, 0.1122], ["Ga", 0.1667, 0.6667, 0.1499], ["Ga", 0.3333, 1.0, 0.1499], ["Ga", 0.1667, 0.1667, 0.1499], ["Ga", 0.3333, 0.5, 0.1499], ["Ga", 0.5, 0.8333, 0.1499], ["Ga", 0.5, 0.3333, 0.1499], ["Ga", 0.6667, 0.6667, 0.1499], ["Ga", 0.8333, 1.0, 0.1499], ["Ga", 0.6667, 0.1667, 0.1499], ["Ga", 0.8333, 0.5, 0.1499], ["Ga", 0.0, 0.8333, 0.1499], ["Ga", 1.0, 0.3333, 0.1499], ["N", 0.0, 0.5, 0.1622], ["N", 0.1667, 0.8333, 0.1622], ["N", 0.0, 0.0, 0.1622], ["N", 0.1667, 0.3333, 0.1622], ["N", 0.3333, 0.6667, 0.1622], ["N", 0.3333, 0.1667, 0.1622], ["N", 0.5, 0.5, 0.1622], ["N", 0.6667, 0.8333, 0.1622], ["N", 0.5, 0.0, 0.1622], ["N", 0.6667, 0.3333, 0.1622], ["N", 0.8333, 0.6667, 0.1622], ["N", 0.8333, 0.1667, 0.1622], ["Ga", 0.0, 0.5, 0.1998], ["Ga", 0.1667, 0.8333, 0.1998], ["Ga", 0.0, 0.0, 0.1998], ["Ga", 0.1667, 0.3333, 0.1998], ["Ga", 0.3333, 0.6667, 0.1998], ["Ga", 0.3333, 0.1667, 0.1998], ["Ga", 0.5, 0.5, 0.1998], ["Ga", 0.6667, 0.8333, 0.1998], ["Ga", 0.5, 0.0, 0.1998], ["Ga", 0.6667, 0.3333, 0.1998], ["Ga", 0.8333, 0.6667, 0.1998], ["Ga", 0.8333, 0.1667, 0.1998], ["N", 0.1667, 0.6667, 0.2121], ["N", 0.3333, 1.0, 0.2121], ["N", 0.1667, 0.1667, 0.2121], ["N", 0.3333, 0.5, 0.2121], ["N", 0.5, 0.8333, 0.2121], ["N", 0.5, 0.3333, 0.2121], ["N", 0.6667, 0.6667, 0.2121], ["N", 0.8333, 1.0, 0.2121], ["N", 0.6667, 0.1667, 0.2121], ["N", 0.8333, 0.5, 0.2121], ["N", 0.0, 0.8333, 0.2121], ["N", 1.0, 0.3333, 0.2121], ["H", 0.3333, 1.0, 0.2318], ["H", 0.1667, 0.1667, 0.2318], ["H", 0.3333, 0.5, 0.2318], ["H", 0.5, 0.8333, 0.2318], ["H", 0.6667, 0.6667, 0.2318], ["H", 0.6667, 0.1667, 0.2318], ["H", 0.8333, 0.5, 0.2318], ["H", 0.0, 0.8333, 0.2318], ["H", 1.0, 0.3333, 0.2318], ["O", 0.1419, 0.015, 0.8225], ["Sr", 0.7938, 0.3536, 0.5923], ["Sr", 0.1403, 0.3985, 0.7471], ["Sr", 0.0687, 0.4848, 0.8112], ["Sr", 0.3991, 0.0844, 0.6044], ["O", 0.0311, 0.5224, 0.575], ["O", 0.2457, 0.0542, 0.77], ["O", 0.3574, 0.6189, 0.9133], ["Ti", 0.7635, 0.4443, 0.7739], ["O", 0.1121, 0.5762, 0.6736], ["O", 0.8656, 0.198, 0.5747], ["Sr", 0.51, 0.7686, 0.607], ["O", 0.6383, 0.8843, 0.7902], ["O", 0.6468, 0.26, 0.7654], ["Sr", 0.508, 0.3121, 0.6676], ["Sr", 0.1016, 0.8515, 0.8973], ["Sr", 0.6968, 0.2029, 0.8241], ["O", 0.1099, 0.7957, 0.7007], ["O", 0.3649, 0.9593, 0.732], ["Sr", 0.01, 0.0582, 0.7751], ["O", 0.6319, 0.9896, 0.7253], ["O", 0.0134, 0.9799, 0.9642], ["O", 0.3412, 0.1679, 0.9664], ["O", 0.9258, 0.2987, 0.9114], ["O", 0.6663, 0.9292, 0.6395], ["Sr", 0.8464, 0.6642, 0.7108], ["O", 0.0836, 0.0994, 0.6802], ["O", 0.6216, 0.7747, 0.9636], ["O", 0.8384, 0.4537, 0.8057], ["O", 0.8991, 0.8471, 0.7456], ["O", 0.0932, 0.7247, 0.8578], ["Sr", 0.1139, 0.7779, 0.7553], ["O", 0.6053, 0.2955, 0.6245], ["Sr", 0.9005, 0.4948, 0.6507], ["O", 0.0008, 0.0075, 0.9024], ["O", 0.4333, 0.3202, 0.7137], ["O", 0.2966, 0.0884, 0.6463], ["O", 0.8754, 0.526, 0.7463], ["Ti", 0.4587, 0.1664, 0.9413], ["Ti", 0.4825, 0.9709, 0.7074], ["Sr", 0.4927, 0.2689, 0.8845], ["O", 0.6152, 0.6496, 0.7089], ["Sr", 0.745, 0.3009, 0.716], ["Sr", 0.1696, 0.1631, 0.9364], ["Sr", 0.8808, 0.0393, 0.7101], ["O", 0.0527, 0.6653, 0.6178], ["Ti", 0.7785, 0.1853, 0.9315], ["O", 0.647, 0.5132, 0.7786], ["O", 0.1766, 0.6221, 0.7318], ["Sr", 0.4652, 0.8488, 0.9349], ["O", 0.831, 0.1397, 0.9621], ["O", 0.5454, 0.1768, 0.5652], ["Sr", 0.9747, 0.7581, 0.8233], ["Sr", 0.4313, 0.529, 0.9471], ["O", 0.3746, 0.3445, 0.5654], ["O", 0.744, 0.4559, 0.684], ["O", 0.0263, 0.0199, 0.5764], ["Sr", 0.1053, 0.3603, 0.5962], ["O", 0.9782, 0.6228, 0.9134], ["O", 0.3493, 0.0513, 0.9158], ["O", 0.0637, 0.2957, 0.7895], ["Ti", 0.443, 0.4922, 0.7145], ["Sr", 0.1001, 0.3418, 0.6689], ["Sr", 0.1917, 0.2592, 0.8338], ["Sr", 0.7121, 0.1477, 0.6542], ["Sr", 0.4356, 0.3118, 0.7615], ["O", 0.5001, 0.0424, 0.9629], ["O", 0.7407, 0.0171, 0.8406], ["O", 0.919, 0.316, 0.6278], ["O", 0.6979, 0.8351, 0.5777], ["O", 0.663, 0.5057, 0.9786], ["O", 0.4758, 0.3387, 0.928], ["Ti", 0.6504, 0.8452, 0.8244], ["Sr", 0.9402, 0.4817, 0.8756], ["O", 0.3069, 0.6436, 0.5768], ["O", 0.3277, 0.4949, 0.6909], ["O", 0.3805, 0.2673, 0.807], ["O", 0.1701, 0.8388, 0.574], ["O", 0.6921, 0.3516, 0.8569], ["Ti", 0.1229, 0.0747, 0.6474], ["Sr", 0.9425, 0.7922, 0.5951], ["O", 0.93, 0.4718, 0.9666], ["O", 0.7619, 0.5724, 0.575], ["O", 0.7084, 0.0228, 0.9139], ["O", 0.3804, 0.812, 0.6865], ["Sr", 0.5471, 0.4592, 0.6016], ["O", 0.3087, 0.6769, 0.9645], ["Sr", 0.6527, 0.7206, 0.7595], ["O", 0.1929, 0.3567, 0.9618], ["Sr", 0.1983, 0.8309, 0.6515], ["O", 0.442, 0.0416, 0.8117], ["O", 0.4009, 0.385, 0.8594], ["O", 0.74, 0.7436, 0.8256], ["Sr", 0.5956, 0.4758, 0.8284], ["O", 0.4727, 0.7364, 0.8376], ["Sr", 0.2153, 0.0751, 0.7159], ["Sr", 0.5289, 0.7139, 0.6684], ["Ti", 0.1838, 0.7068, 0.5927], ["O", 0.8782, 0.2329, 0.6901], ["Ti", 0.3009, 0.081, 0.8034], ["Sr", 0.8613, 0.0364, 0.607], ["O", 0.399, 0.5042, 0.7477], ["O", 0.6543, 0.2499, 0.9288], ["O", 0.153, 0.7333, 0.7984], ["O", 0.0826, 0.1712, 0.7355], ["Sr", 0.3392, 0.554, 0.8707], ["Sr", 0.7759, 0.4966, 0.9387], ["Sr", 0.8243, 0.9164, 0.9379], ["Ti", 0.1963, 0.6904, 0.7006], ["Sr", 0.3095, 0.8204, 0.8335], ["O", 0.0029, 0.9002, 0.6365], ["Sr", 0.1152, 0.516, 0.9369], ["Sr", 0.5255, 0.9992, 0.7683], ["O", 0.4894, 0.575, 0.6312], ["Sr", 0.8911, 0.1137, 0.8791], ["O", 0.0904, 0.3945, 0.8533], ["O", 0.3311, 0.8382, 0.6134], ["O", 0.5407, 0.1264, 0.6882], ["O", 0.1128, 0.2075, 0.6288]]}, "definitions": "The barrier for holes is the channel's valence edge less the insulator's, and that for electrons is the insulator's conduction edge less the channel's. By our own rule, the glass's valence edge passes over one filled level for every 20 anions, which in oxides usually puts it 0.2 to 0.7 eV under the highest, and with nitrogen can put it further. Its conduction edge passes over up to as many empty levels that are spread over fewer than ten atoms.", "run_times": ["r²SCAN and HSE06 on the channel's crystal (4 atoms): 11 s on 16 vCPUs (Intel Xeon).", "melt, quench and vibrations of the glass with PET-MAD, 6 runs (99 atoms): 885 to 2,100 s each on 4 vCPUs (AMD EPYC, Intel Xeon).", "r²SCAN relaxation of the glass in the DFT code, 6 runs (99 atoms): 234 to 1,157 s each on 16 vCPUs (AMD EPYC, Intel Xeon).", "levels of the glass in the DFT code, once with HSE06 and twice with dielectric-dependent PBE0, 6 runs (99 atoms): 271 to 431 s each on 16 vCPUs (AMD EPYC).", "melt and quench of the insulator on the channel with PET-MAD, 10 runs (287 atoms): 974 to 1,603 s each on 16 vCPUs (AMD EPYC, Intel Xeon).", "r²SCAN relaxation of the stack in the DFT code, 10 runs (377 atoms): 623 to 3,344 s each on 16 vCPUs (AMD EPYC, Intel Xeon)."]}